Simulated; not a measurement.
{"material": "amorphous SiO₂/largely crystalline HfO₂ with an oxide layer of 75% Nd and 25% In", "family": "dipole layers between amorphous silica and largely crystalline hafnia", "design": {"dopant": "In", "codopant": "Nd", "share": 75}, "added_cations_1e14_per_cm2": {"In": 1.81, "Nd": 5.44}, "method": "Learned potentials made this structure. NEP89 quenched the two films, and PET-MAD relaxed them, and then, with every mass set to 25 u, melted the middle of the stack at 5000 K, held it at 3200 K for 4.5 ps, cooled it to 1400 K in 9 ps and then to 100 K, and relaxed it. r²SCAN in our DFT code at 500 eV (PAW, Γ point, dipole correction) then relaxed it for up to 12 steps, towards 0.12 eV/Å. Atoms tagged 0 stayed where the potentials put them, and those tagged 2 moved as one body. The undoped stacks' and crystalline oxides' values were calculated beforehand in our DFT code, with the same PAW files. A threshold shift is the vacuum step of a blank, which is the same stack with a layer of HfO₂, less this stack's. The learned potential is poor for open 4f shells, so it melted La in place of Nd, and only the DFT relaxation tells the two apart. There Nd is trivalent, with its 4f electrons held in the core, so their levels are left out of the gap.", "check_against_measurements": "This method missed its check: for six elements, differences between mean shifts were 0.32 V off, where 0.25 was allowed and predicting no change gives 0.44. That supports a large change's direction, and not its size. The other quantities are unchecked. No measured shift was compared for In. No measured shift was compared for Nd.", "limits": "There is no silicon channel, gate metal or fixed charge, and the layer was put at the interface by hand. The potentials have no explicit long-range electrostatics. PET-MAD's energies favour large dipoles more than r²SCAN's do, so it probably exaggerates differences between layers. The slab's free faces can set its gap. The melt's height is fixed by an assumed volume for each oxide, which the added thickness mostly repeats.", "note": "This is one small glass. Its step scatters from glass to glass by 0.6 to 1.2 V, depending on the layer, so only the mean of many is a prediction. A state's shares are as our DFT code divides it among the atoms, and another division would give other shares.", "caution": "Some of these results are doubtful; see the notes after them.", "zero_of_the_shifts": "The blank only adds HfO₂ to HfO₂, which should shift nothing, yet its vacuum step lies 0.26 ± 0.05 V from that of the stack with no layer, for an unknown cause. So the zero of these shifts is unsure by about that much, and those from the blank were mostly more negative than the measured ones.", "threshold_shift_of_all_cells_V": {"mean": -0.506, "standard_error": 0.07, "cells": 128, "mean_from_the_stack_with_no_layer": -0.242}, "r2SCAN": {"vacuum_step_hafnia_less_silica_eV": -0.873, "slab_gap_eV": 3.929, "highest_filled_state_shares": {"O": 0.94, "Si": 0.0, "Hf": 0.05, "Nd": 0.01, "In": 0.0}, "lowest_empty_state_shares": {"O": 0.56, "Si": 0.04, "Hf": 0.11, "Nd": 0.05, "In": 0.23}, "threshold_shift_V": -0.393, "largest_force_left_eV_per_angstrom": 0.089, "dopants": {"In": {"effective_coordination_number": 4.54, "oxygen_bond_angstrom": 2.109, "share_of_its_oxygens_on_Si": 0.5, "share_of_its_oxygens_on_Hf": 0.38}, "Nd": {"effective_coordination_number": 5.22, "oxygen_bond_angstrom": 2.393, "share_of_its_oxygens_on_Si": 0.38, "share_of_its_oxygens_on_Hf": 0.58}}, "Si_O_Si_bridges": 42, "oxygens_on_one_Si": 12, "O_O_bonds": 0}, "structure_from_the_learned_potentials": {"cell_angstrom": [10.5, 10.5, 29.0], "elements": "O O Si O O O O O O Si Si O Si Si Si O O O Si O O O Si O O O Si Si O O Si O O O Si O Si O O Si O O O O O Si O Si O Si Si O O Si Si Si O O O O O Si O O O O Si Si O O O O Hf O O Hf Hf O O Hf O O O Hf O O O O O O O O O Hf O O O Hf Hf O O Hf O Hf O O Hf O Hf O Hf O O O Hf O Hf Hf O O O O O Hf Hf O Hf Hf Hf Hf O O O O O O Hf O O O O Hf O O O Nd Nd O O Nd Nd O O O Nd O O O O Nd In O In O", "tags": "01111011100000101111101111100001011011100010001001100011011011101101010121122121111122211211222211222111122221212111122222112112111111221122222211111111111111111111", "positions_angstrom": [[4.499, 5.243, 7.848], [2.252, 2.671, 9.125], [7.682, 6.562, 9.533], [6.486, 2.489, 14.623], [2.335, 7.865, 11.492], [5.368, 9.921, 7.678], [7.32, 10.245, 18.309], [10.099, 1.591, 11.727], [9.696, 9.474, 10.902], [0.792, 3.009, 8.499], [7.914, 2.068, 6.224], [8.447, 5.785, 8.358], [2.76, 0.124, 5.484], [0.438, 2.083, 5.714], [8.344, 8.565, 10.679], [2.792, 8.955, 5.071], [7.265, 6.627, 15.893], [7.579, 8.215, 9.259], [7.809, 6.446, 14.411], [8.658, 6.91, 10.869], [1.108, 10.217, 12.665], [0.823, 3.657, 5.329], [3.546, 8.492, 10.651], [5.948, 0.9, 9.71], [9.018, 10.321, 13.325], [9.977, 4.225, 12.137], [3.037, 3.097, 10.449], [3.788, 9.513, 7.872], [1.086, 4.467, 7.78], [6.609, 2.054, 5.219], [2.963, 7.455, 5.902], [4.276, 7.155, 9.95], [4.731, 3.863, 5.594], [4.399, 6.442, 13.554], [4.706, 5.672, 9.443], [4.02, 1.155, 5.066], [1.55, 9.513, 14.094], [9.262, 5.715, 14.411], [4.542, 9.667, 11.414], [8.201, 5.135, 6.901], [9.337, 1.757, 5.471], [6.716, 5.608, 6.332], [1.785, 3.341, 11.536], [8.079, 3.522, 6.929], [2.84, 0.066, 7.103], [6.01, 0.874, 8.094], [8.09, 7.851, 13.679], [5.057, 2.26, 5.752], [9.622, 5.495, 6.131], [0.143, 3.067, 11.286], [5.216, 5.154, 13.988], [3.342, 8.028, 7.379], [1.396, 0.926, 5.024], [5.08, 5.308, 6.319], [5.324, 2.224, 13.552], [7.651, 9.365, 13.304], [7.493, 1.018, 7.415], [3.798, 1.776, 10.948], [0.728, 8.103, 14.183], [1.676, 6.366, 5.918], [3.126, 9.045, 14.15], [5.026, 0.702, 11.055], [10.239, 3.108, 9.697], [4.261, 6.503, 5.521], [3.237, 9.494, 9.389], [6.822, 5.361, 13.631], [0.707, 5.04, 6.268], [10.127, 0.018, 12.126], [0.707, 1.94, 7.296], [3.941, 4.453, 10.267], [5.08, 1.998, 7.365], [4.705, 3.758, 13.256], [9.045, 4.634, 22.437], [5.516, 10.033, 20.276], [4.447, 7.426, 18.601], [3.793, 2.047, 23.543], [7.293, 2.048, 23.545], [5.583, 5.278, 20.391], [5.542, 5.996, 23.918], [2.04, 8.692, 18.486], [2.006, 10.094, 20.355], [2.116, 7.678, 16.749], [0.15, 7.862, 18.535], [8.749, 8.742, 18.678], [0.289, 8.77, 22.161], [9.046, 3.191, 23.967], [3.793, 8.769, 22.158], [1.301, 0.059, 15.272], [8.433, 3.154, 16.44], [3.797, 6.048, 21.959], [6.723, 4.872, 18.078], [1.792, 5.513, 14.428], [7.288, 8.768, 22.16], [9.038, 9.882, 22.444], [7.291, 6.049, 21.959], [9.039, 0.748, 23.917], [2.795, 2.822, 16.714], [0.163, 6.227, 19.768], [5.541, 9.886, 22.447], [7.298, 3.519, 22.151], [2.042, 3.189, 23.96], [0.486, 0.947, 19.779], [5.388, 0.429, 16.727], [5.693, 6.301, 17.12], [8.922, 7.424, 20.287], [0.294, 6.05, 21.958], [5.546, 4.636, 22.436], [5.542, 0.751, 23.924], [0.29, 7.293, 23.547], [9.102, 10.366, 20.164], [3.792, 7.294, 23.547], [0.671, 10.312, 18.189], [9.037, 8.437, 23.972], [5.014, 8.181, 16.247], [9.091, 3.887, 18.138], [2.076, 7.285, 19.911], [7.462, 6.016, 19.782], [0.292, 2.046, 23.541], [2.041, 5.994, 23.914], [3.796, 3.518, 22.149], [2.042, 0.747, 23.914], [0.289, 0.799, 21.958], [6.918, 7.675, 18.501], [7.136, 0.981, 19.867], [7.288, 7.293, 23.548], [9.182, 8.946, 16.719], [2.1, 3.648, 18.363], [2.041, 9.881, 22.442], [5.479, 9.275, 17.98], [3.728, 6.004, 19.842], [2.279, 2.093, 19.703], [3.792, 4.82, 18.22], [0.62, 4.968, 17.994], [0.09, 2.436, 18.386], [3.799, 0.799, 21.96], [2.041, 8.436, 23.97], [3.811, 0.79, 19.889], [5.34, 1.929, 19.275], [7.289, 0.799, 21.961], [0.294, 3.519, 22.147], [5.538, 8.44, 23.976], [2.045, 4.633, 22.436], [9.042, 5.996, 23.916], [5.544, 3.193, 23.962], [7.968, 2.515, 19.083], [8.652, 3.372, 14.053], [9.939, 0.722, 16.336], [1.995, 4.792, 20.274], [5.03, 4.994, 15.634], [0.797, 6.404, 12.567], [10.363, 6.932, 16.285], [0.028, 2.425, 14.743], [7.287, 9.208, 11.71], [5.901, 1.42, 12.249], [5.778, 2.764, 17.032], [8.98, 5.979, 18.195], [6.325, 5.717, 9.791], [3.61, 10.022, 18.346], [4.053, 1.428, 14.16], [2.172, 3.008, 14.593], [3.128, 7.096, 15.042], [9.085, 4.735, 20.295], [4.713, 10.055, 14.999], [6.568, 9.988, 14.216]]}, "structure_after_r2SCAN": {"cell_angstrom": [10.5, 10.5, 29.0], "elements": "O O Si O O O O O O Si Si O Si Si Si O O O Si O O O Si O O O Si Si O O Si O O O Si O Si O O Si O O O O O Si O Si O Si Si O O Si Si Si O O O O O Si O O O O Si Si O O O O Hf O O Hf Hf O O Hf O O O Hf O O O O O O O O O Hf O O O Hf Hf O O Hf O Hf O O Hf O Hf O Hf O O O Hf O Hf Hf O O O O O Hf Hf O Hf Hf Hf Hf O O O O O O Hf O O O O Hf O O O Nd Nd O O Nd Nd O O O Nd O O O O Nd In O In O", "tags": "01111011100000101111101111100001011011100010001001100011011011101101010121122121111122211211222211222111122221212111122222112112111111221122222211111111111111111111", "positions_angstrom": [[4.499, 5.243, 7.848], [2.263, 2.672, 9.112], [7.7, 6.56, 9.542], [6.71, 2.409, 14.561], [2.388, 7.791, 11.51], [5.368, 9.921, 7.678], [7.535, 10.167, 18.285], [10.211, 1.547, 11.744], [9.759, 9.454, 10.881], [0.792, 3.009, 8.499], [7.914, 2.068, 6.224], [8.447, 5.785, 8.358], [2.76, 0.124, 5.484], [0.438, 2.083, 5.714], [8.41, 8.538, 10.68], [2.792, 8.955, 5.071], [7.425, 6.594, 15.881], [7.624, 8.21, 9.264], [8.007, 6.398, 14.419], [8.697, 6.879, 10.862], [1.199, 10.121, 12.638], [0.823, 3.657, 5.329], [3.564, 8.465, 10.651], [5.975, 0.893, 9.7], [9.117, 10.266, 13.323], [10.047, 4.183, 12.194], [3.076, 3.076, 10.43], [3.788, 9.513, 7.872], [1.086, 4.467, 7.78], [6.609, 2.054, 5.219], [2.963, 7.455, 5.902], [4.296, 7.148, 9.919], [4.731, 3.863, 5.594], [4.71, 6.398, 13.642], [4.727, 5.664, 9.442], [4.02, 1.155, 5.066], [1.673, 9.421, 14.06], [9.474, 5.684, 14.486], [4.572, 9.64, 11.387], [8.201, 5.135, 6.901], [9.337, 1.757, 5.471], [6.716, 5.608, 6.332], [1.844, 3.324, 11.536], [8.079, 3.522, 6.929], [2.84, 0.066, 7.103], [6.01, 0.874, 8.094], [8.254, 7.781, 13.641], [5.057, 2.26, 5.752], [9.622, 5.495, 6.131], [0.205, 3.038, 11.312], [5.466, 5.059, 14.027], [3.342, 8.028, 7.379], [1.396, 0.926, 5.024], [5.08, 5.308, 6.319], [5.493, 2.173, 13.545], [7.759, 9.297, 13.303], [7.493, 1.018, 7.415], [3.841, 1.758, 10.928], [0.855, 8.008, 14.191], [1.676, 6.366, 5.918], [3.26, 8.977, 14.113], [5.061, 0.673, 11.046], [10.273, 3.116, 9.727], [4.261, 6.503, 5.521], [3.23, 9.472, 9.388], [7.077, 5.247, 13.656], [0.707, 5.04, 6.268], [10.218, -0.035, 12.122], [0.707, 1.94, 7.296], [3.968, 4.438, 10.256], [5.08, 1.998, 7.365], [4.9, 3.714, 13.252], [9.258, 4.539, 22.408], [5.723, 9.953, 20.252], [4.646, 7.351, 18.604], [4.007, 1.952, 23.514], [7.507, 1.953, 23.516], [5.795, 5.195, 20.36], [5.756, 5.901, 23.889], [2.264, 8.597, 18.473], [2.225, 9.998, 20.326], [2.295, 7.578, 16.726], [0.367, 7.803, 18.539], [8.954, 8.661, 18.658], [0.503, 8.675, 22.132], [9.259, 3.097, 23.938], [4.006, 8.674, 22.13], [1.455, -0.027, 15.233], [8.562, 3.009, 16.471], [4.011, 5.953, 21.93], [6.958, 4.789, 18.065], [2.035, 5.405, 14.346], [7.501, 8.673, 22.131], [9.251, 9.787, 22.416], [7.504, 5.955, 21.93], [9.252, 0.653, 23.888], [2.924, 2.771, 16.659], [0.385, 6.149, 19.745], [5.754, 9.791, 22.419], [7.511, 3.424, 22.122], [2.256, 3.094, 23.932], [0.711, 0.854, 19.752], [5.611, 0.368, 16.704], [5.882, 6.206, 17.123], [9.134, 7.341, 20.267], [0.507, 5.955, 21.929], [5.759, 4.541, 22.407], [5.755, 0.656, 23.895], [0.503, 7.198, 23.519], [9.321, 10.273, 20.133], [4.005, 7.199, 23.518], [0.92, 10.247, 18.16], [9.251, 8.343, 23.943], [5.168, 8.094, 16.246], [9.278, 3.823, 18.136], [2.285, 7.189, 19.895], [7.666, 5.95, 19.763], [0.505, 1.951, 23.512], [2.254, 5.899, 23.885], [4.009, 3.423, 22.12], [2.255, 0.652, 23.886], [0.503, 0.704, 21.929], [7.116, 7.593, 18.482], [7.344, 0.896, 19.839], [7.501, 7.198, 23.52], [9.425, 8.902, 16.712], [2.306, 3.575, 18.325], [2.254, 9.786, 22.414], [5.686, 9.207, 17.943], [3.939, 5.91, 19.817], [2.492, 2.003, 19.645], [4.003, 4.736, 18.189], [0.81, 4.893, 17.973], [0.262, 2.345, 18.363], [4.012, 0.704, 21.931], [2.254, 8.342, 23.941], [4.026, 0.71, 19.854], [5.552, 1.821, 19.198], [7.502, 0.704, 21.932], [0.507, 3.424, 22.118], [5.752, 8.346, 23.948], [2.258, 4.538, 22.407], [9.255, 5.901, 23.887], [5.757, 3.099, 23.933], [8.166, 2.45, 19.099], [8.845, 3.36, 14.153], [10.207, 0.69, 16.382], [2.205, 4.698, 20.247], [5.304, 4.819, 15.661], [0.885, 6.315, 12.631], [10.572, 6.91, 16.32], [0.233, 2.411, 14.787], [7.359, 9.167, 11.718], [5.972, 1.358, 12.22], [6.094, 2.693, 16.991], [9.187, 5.933, 18.151], [6.342, 5.713, 9.787], [3.821, 9.941, 18.311], [4.215, 1.419, 14.194], [2.369, 2.977, 14.552], [3.327, 7.033, 15.012], [9.291, 4.655, 20.25], [4.815, 10.015, 15.017], [6.655, 9.884, 14.21]]}, "notes_on_the_results": {"known_limit": "Where our DFT code holds a lanthanide's 4f shell in the core, it uses pslibrary's PAW files with an added f projector. That projector was set by agreement with VASP, so a repeat in VASP isn't wholly independent. "}, "run_times": ["melt and quench of 2 cells with the learned potential PET-MAD, 64 runs (164 atoms): 2,383 to 6,488 s each on 4 vCPUs (AMD EPYC, Intel Xeon).", "r²SCAN relaxation in our DFT code, 128 runs (164 atoms): 178 to 1,226 s each on 16 vCPUs (AMD EPYC, Intel Xeon).", "HSE06 single point in our DFT code, 4 runs (164 atoms): 500 to 1,017 s each on 16 vCPUs (AMD EPYC, Intel Xeon)."]}